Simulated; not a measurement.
{"formula": "C8H8O4Zn", "space_group": "P-1", "property": "relaxed structure and formation energy", "method": {"name": "r²SCAN+rVV10", "program": "dft", "known_error": "On molecular and organic crystals with hydrogen in our tests, none with a Hubbard U, it put 14 formation energies 0.1 eV per atom below their measured enthalpies, and made volumes 5% too small, on average. Its competing phases and elements may have used one too. Put on one zero, their energies agreed within 0.13 meV per atom in nine of ten, but about one magnetic run in fifty ended in another state."}, "notes": ["The hull is built from a list of measured and predicted phases of these elements, in the same method. Most of those were relaxed by a learned potential and then loosely by DFT, which in a few left the potential's cell as it was.", "The formation energy leaves out zero-point energy, which matters with so much hydrogen.", "An organic compound can lie far above the hull and still keep, since its bonds change only over high barriers.", "The groups are judged by their atoms' distances, and leave out bonds to metals.", "A label such as H1 counts that element's sites, in the structure's order.", "The formation energy is relative to hcp Zn, H₂ molecules, graphite and O₂ molecules.", "Our list of phases has no other structure of this formula, so none was compared.", "The gap in r²SCAN+rVV10 is typically 20 to 30% too narrow, by our tests."], "structure": {"cell": {"a": 4.835, "b": 6.562, "c": 12.778, "alpha": 98.78, "beta": 101, "gamma": 94}, "sites": [["Zn", "2i", 0.2371, 0.3123, 0.4198], ["H", "2i", 0.0391, 0.103, 0.6959], ["H", "2i", 0.0447, 0.8905, 0.8324], ["H", "2i", 0.1097, 0.1598, 0.9972], ["H", "2i", 0.1678, 0.5103, 0.7668], ["H", "2i", 0.1996, 0.5136, 0.9742], ["H", "2i", 0.4127, 0.9384, 0.8785], ["H", "2i", 0.3402, 0.7543, 0.2013], ["H", "2i", 0.5084, 0.5789, 0.8474], ["C", "2i", 0.184, 0.1924, 0.9257], ["C", "2i", 0.2234, 0.0101, 0.8455], ["C", "2i", 0.2341, 0.3887, 0.9132], ["C", "2i", 0.2489, 0.0736, 0.7364], ["C", "2i", 0.3395, 0.4512, 0.8192], ["C", "2i", 0.3469, 0.8969, 0.6665], ["C", "2i", 0.4516, 0.27, 0.7541], ["C", "2i", 0.4895, 0.3348, 0.6489], ["O", "2i", 0.1786, 0.7427, 0.6155], ["O", "2i", 0.2954, 0.2711, 0.567], ["O", "2i", 0.2929, 0.5448, 0.3482], ["O", "2i", 0.3914, 0.0918, 0.3346]], "relaxed_in": "r²SCAN+rVV10", "before_relaxation": {"source": "a measured one from the Crystallography Open Database", "space_group": "P-1", "cell": {"a": 4.861, "b": 6.724, "c": 13.179, "alpha": 98.07, "beta": 98.24, "gamma": 95.58}, "sites": [["Zn", "2i", 0.2452, 0.2963, 0.4208], ["H", "2i", 0.0502, 0.1018, 0.6979], ["H", "2i", 0.0513, 0.9083, 0.8274], ["H", "2i", 0.1413, 0.1494, 0.9788], ["H", "2i", 0.1732, 0.4898, 0.7719], ["H", "2i", 0.2063, 0.4687, 0.9605], ["H", "2i", 0.3785, 0.9441, 0.8569], ["H", "2i", 0.3826, 0.749, 0.2194], ["H", "2i", 0.4764, 0.5538, 0.8342], ["C", "2i", 0.1906, 0.1797, 0.9166], ["C", "2i", 0.2142, 0.0081, 0.8352], ["C", "2i", 0.2347, 0.3716, 0.9066], ["C", "2i", 0.2364, 0.0771, 0.7294], ["C", "2i", 0.3287, 0.4417, 0.8123], ["C", "2i", 0.3332, 0.9095, 0.6594], ["C", "2i", 0.4347, 0.2746, 0.7453], ["C", "2i", 0.476, 0.3463, 0.644], ["O", "2i", 0.1653, 0.7624, 0.611], ["O", "2i", 0.2953, 0.2797, 0.566], ["O", "2i", 0.3144, 0.5271, 0.3529], ["O", "2i", 0.4082, 0.0797, 0.3435]]}}, "values": {"formation_energy_eV_per_atom": -0.496, "energy_above_hull_meV_per_atom": 151, "cohesive_energy_eV_per_atom": 4.95, "band_gap_eV": 4.68, "gap_is_direct": true, "least_direct_gap_eV": 4.68, "density_g_per_cm3": 1.98, "volume_Å3_per_atom": 9.32, "magnetic_order": "none", "covalent_groups_of_non_metals_per_formula_unit": {"C8H8O4": 1}, "dimensions_of_bonding": 2, "is_polar": false, "nearest_neighbours_Å": {"H–C": 1.09, "C–O": 1.26, "Zn–O": 1.91}, "neighbours": {"Zn": "4 O at 1.91 to 1.97 Å [ZnO₄, with angles of 98 to 135°]", "H1, H2, H3, H4, H5, H6, H7 and H8": "1 C at 1.09 to 1.10 Å", "C1": "1 H at 1.09 Å and 2 C at 1.33 and 1.50 Å (C–C–C 123°)", "C2 and C5": "2 H at 1.10 Å (106 to 107° apart) and 2 C at 1.49 to 1.54 Å (C–C–C 111 to 112°)", "C3": "1 H at 1.09 Å and 2 C at 1.33 and 1.49 Å (C–C–C 124°)", "C4 and C7": "1 H at 1.09 Å and 3 C at 1.51 to 1.54 Å", "C6 and C8": "2 O at 1.26 to 1.27 Å (122 to 126° apart) and 1 C at 1.51 Å", "O1, O2, O3 and O4": "1 C at 1.26 to 1.27 Å and 1 Zn at 1.91 to 1.97 Å (C–O–Zn 120 to 134°)"}, "shortest_distances_of_other_pairs_Å": {"Zn–Zn": 3.51}, "lowest_mixture_of_other_formulas": [{"formula": "H2O", "space_group": "R-3", "share_of_atoms": 0.429, "formation_energy_eV_per_atom": -1.067, "structure_is_from": "the Materials Project"}, {"formula": "C", "share_of_atoms": 0.357}, {"formula": "CH4", "space_group": "I-43m", "share_of_atoms": 0.119, "formation_energy_eV_per_atom": -0.258, "structure_is_from": "the Materials Project"}, {"formula": "ZnO", "space_group": "P6_3mc", "share_of_atoms": 0.095, "formation_energy_eV_per_atom": -1.665, "structure_is_from": "the Materials Project"}], "energy_above_that_mixture_meV_per_atom": 151}, "measured": ["Measured at an unlisted temperature: a = 4.861 Å, b = 6.724 Å, c = 13.179 Å, α = 98.07°, β = 98.24° and γ = 95.58° (Lee et al., Chemical Communications (Cambridge, United Kingdom), 2006; COD 7101234). The relaxed volume is 6.6% smaller. In the measured cell, the relaxed fractional coordinates put every atom but H within 0.18 Å of its measured place, and every H within 0.34 Å. A measured place of H is often rough, above all where it was found with X-rays, which hardly see H and put it too near the atom that it is bonded to.", "Measured: volume 9.98 Å³/atom (293 K, diffraction)."], "notes_on_the_results": {"notes": ["DFT reaches this structure both by itself and after a learned potential has taken the relaxation's first steps. No distortion of lower symmetry was looked for, except any that an order of spins or orbitals brings, so the crystal may be unstable against one.", "Its volume ends 7% smaller than in the measured structure from which it began. The calculation leaves out thermal and zero-point expansion.", "The strongest bonds, judged by their lengths, form layers, and the shortest contact between those is H–H at 2.16 Å. Between atoms other than H it is C–C at 3.16 Å.", "No moments survive from a start with parallel spins.", "The band gap is direct, at the zone-boundary point k = (0, 0.5, −0.5). Here k is in the reciprocal axes of the conventional cell."]}, "run_times": {"relaxation_and_ground_state": ["The learned potential PET-MAD, first guess at the structure, which DFT may not use (42 atoms): 43 s on 4 vCPUs (AMD EPYC).", "r²SCAN+rVV10 single point, 2 runs (42 atoms, 30 k-points, spin-polarised): 11 to 20 s each on 16 vCPUs (AMD EPYC).", "r²SCAN+rVV10 relaxation, 4 runs (42 atoms): from 13 s (18 k-points, 8 steps) to 32 s (30 k-points, 13 steps) on 16 vCPUs (AMD EPYC), summing to 83 s.", "r²SCAN+rVV10 single point with band energies, 2 runs (42 atoms, 30 k-points): 8 s (bands at 7 k-points) and 22 s (bands at 132 k-points) on 16 vCPUs (AMD EPYC).", "Together these used 41 vCPU-minutes."]}}